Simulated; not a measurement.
{"formula": "KTlHgSnTe4", "space_group": "I222", "property": "spin–orbit splittings at the band edges", "method": {"name": "r²SCAN with spin–orbit coupling", "program": "dft", "known_error": "In our tests on 11 semiconductors with no atom heavier than tellurium, r²SCAN's split-off energies were typically 5% under the measured ones (in Carrier and Wei, arXiv:cond-mat/0403409), while its gaps are usually too narrow, and its spin splittings have had only one test against measurement (Sakano et al., arXiv:1205.3005)."}, "notes": ["The bands, and so the gap, were made self-consistent with spin–orbit coupling, with no atom moved.", "Coordinates of k are in the reciprocal axes of the conventional cell.", "The remaining notes are on the crystal's structure and ground state.", "Without spin–orbit coupling, a narrow gap in r²SCAN+rVV10 of a compound of Sb, Te, Hg or Tl can be too wide as well as too narrow.", "With spin–orbit coupling a gap in r²SCAN+rVV10 is usually too narrow, so it needn't be nearer the real one than the gap without."], "values": {"r²SCAN_gap_without_the_coupling_eV": 1.0, "r²SCAN_gap_with_the_coupling_eV": 0.81, "valence_top_at": "near k = (0, 0.25, 0.17)", "conduction_bottom_at": "near k = (0.27, 0.5, 0.5)", "valence_spin_splitting_meV": 38, "conduction_spin_splitting_meV": 80}, "structure": {"cell": {"a": 7.276, "b": 8.448, "c": 8.558}, "sites": [["K", "2a", 0, 0, 0], ["Tl", "2b", 0.5, 0, 0], ["Hg", "2d", 0, 0.5, 0], ["Sn", "2c", 0, 0, 0.5], ["Te", "8k", 0.2391, 0.1814, 0.6803]], "relaxed_in": "r²SCAN+rVV10", "starting_structure": "a calculated one from the Open Quantum Materials Database"}, "ground_state": {"method": "r²SCAN+rVV10", "program": "dft", "energy_above_hull_meV_per_atom": 0, "magnetic_order": "none"}, "notes_on_the_results": {"notes": ["Without the coupling, neither edge is a threefold level that lies clear of the other bands, so no split-off energy is given.", "Spins at the valence edge: the band's two branches lie 38 meV apart. The edge is a valley away from the k-points at which time reversal makes them meet, so it has no linear coefficient. Of such points the band comes nearest to the edge at Γ, 85 meV lower, near which its branches part by 2αk, with α of 0.08 eV Å along [1 0 0] and next to nothing across it.", "Spins at the conduction edge: the band's two branches lie 80 meV apart, with their spins along [1 0 0]. The edge is a valley away from the k-points at which time reversal makes them meet, so it has no linear coefficient. Of such points the band comes nearest to the edge at the zone-boundary point k = (0, 0, 1), 384 meV higher, near which its branches part by 2αk, with α of 0.23 eV Å along [1 0 0] and 0.06 across it."]}, "run_times": {"this_property": ["r²SCAN single point, 2 runs (8 atoms): 4 s (32 k-points) and 9 s (144 k-points) on 4 vCPUs (AMD EPYC).", "r²SCAN single point with band energies, 3 runs (8 atoms, 32 k-points): from 11 s (bands at 54 k-points) to 16 s (bands at 68 k-points) on 4 vCPUs (AMD EPYC), summing to 38 s.", "r²SCAN+SOC single point with band energies (8 atoms, 32 k-points, with a search for the band edges over many further k-points): 65 s on 16 vCPUs (Intel Xeon).", "Together these used 21 vCPU-minutes."]}}